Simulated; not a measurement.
{"formula": "Sn4O(PO4)2", "space_group": "P2_1/c", "property": "pair of antisites", "of": {"defect": "O and P on each other's sites", "charge": 0}, "method": {"name": "r²SCAN supercell, relaxed in a fixed cell", "program": "dft", "known_error": "It wasn't checked against measurement; in our tests larger cells changed it by up to 0.52 eV, and may change it by more where the two atoms aren't neighbours or leave their sites."}, "notes": ["Only the neutral defect was calculated, though in a crystal with a gap a charged one may cost less.", "An element's sites are numbered in the order in which the structure lists them.", "The values leave out spin–orbit coupling.", "The remaining notes are on the crystal's structure and ground state.", "The gap in r²SCAN is typically 20 to 30% too narrow, by our tests."], "structure": {"cell": {"a": 7.432, "b": 9.544, "c": 14.729, "beta": 110.93}, "sites": [["Sn", "4e", 0.1021, 0.178, 0.3992], ["Sn", "4e", 0.166, 0.1228, 0.6712], ["Sn", "4e", 0.3455, 0.0222, 0.1187], ["Sn", "4e", 0.3566, 0.6647, 0.9048], ["P", "4e", 0.0718, 0.5735, 0.3375], ["P", "4e", 0.4044, 0.6611, 0.146], ["O", "4e", 0.02, 0.188, 0.2429], ["O", "4e", 0.0832, 0.5159, 0.6447], ["O", "4e", 0.1151, 0.5402, 0.8846], ["O", "4e", 0.1876, 0.6578, 0.4289], ["O", "4e", 0.1934, 0.6101, 0.1239], ["O", "4e", 0.206, 0.0225, 0.8063], ["O", "4e", 0.4214, 0.6831, 0.6697], ["O", "4e", 0.4639, 0.0749, 0.269], ["O", "4e", 0.4638, 0.6265, 0.0582]], "relaxed_in": "r²SCAN", "starting_structure": "a calculated one from the Materials Project"}, "values": {"energy_to_exchange_two_nearby_atoms_eV": null}, "ground_state": {"method": "r²SCAN", "program": "dft", "energy_above_hull_meV_per_atom": 2, "magnetic_order": "none"}, "notes_on_the_results": {"notes": ["Its energy isn't settled. Of the 85 atoms over 5.0 Å away, it moves 1 by more than the 0.5 Å that is allowed. The largest such move is O's 0.76 Å, so the supercell may be too small for it, or the crystal unstable. In a supercell of 120 atoms that repeats every 12.1 Å, the calculation gave 7.99 eV for the exchange of O8–P2 (1.53 Å). A lone swap's energy in this crystal may be very different, so nothing here counts as a value. O2–P1 (1.53 Å), O6–P1 (1.54 Å), O7–P2 (1.52 Å), O9–P2 (1.54 Å) and O4–P1 (1.54 Å) don't count, since on relaxing one of the two atoms goes back to its own site. But the exchange of O7–P2 (1.52 Å) then leaves another defect, with an atom of O 2.0 Å from the nearest O site. That takes only about 5.1 eV, on the relaxation's k-points and with no further check, so the crystal may disorder more easily than its swap suggests."]}, "run_times": {"this_property": ["The learned potential PET-OMat, relaxations of a supercell with an antisite pair, 2 runs (120 atoms): 8.0 min (9 defect positions) and 10 min (28 defect positions) on 16 vCPUs (AMD EPYC).", "r²SCAN relaxation in a fixed cell, 11 runs (120 atoms, 3 k-points): from 73 s (11 steps) to 3.7 min (37 steps) on 16 vCPUs (AMD EPYC), summing to 28 min.", "r²SCAN single point, 21 runs: from 18 s (60 atoms, 16 k-points) to 67 s (120 atoms, 3 k-points, spin-polarised) on 16 vCPUs (AMD EPYC), summing to 16 min.", "r²SCAN single point (60 atoms, 6 k-points): 26 s on 4 vCPUs (AMD EPYC).", "Together these used 17 vCPU-hours.", "Its runs, timed or not, include those on the perfect crystal."]}}